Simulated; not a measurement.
{"formula": "Ba3YNb2O9", "space_group": "P-3m1", "property": "orbital make-up of the electronic states", "method": {"name": "r²SCAN, with Löwdin's projections of the states", "program": "our DFT code", "known_error": "In our tests on 61 crystals, our DFT code and VASP agreed within 0.05 eV on a centre and 1 point on a share nine times in ten, but another choice of orbitals often changes a share by 10 to 60% of itself, and typically moves a centre by 0.1 eV, or by 0.3 for an early metal's d and 0.7 for a metal's p."}, "notes": ["Our DFT code projects the states on free atoms' orbitals, made orthogonal by Löwdin's method, and our own script averages over energy, so counts and shares are approximate.", "A shell's centre is the mean energy of the middle 80% of its filled states, over all its element's atoms, and its marks are the means around their 10% and 90% points. Its count includes its share of the bonds, so a formally empty shell has one too.", "What a shell has below the lowest energy that is counted, as in the 2s bands of N, O and F, is left out, so its count can be short.", "Energies are from the Fermi level, and states are counted down to −12 eV, or −17 for Ba 5p. A shell may have gaps between its marks, so its centre is a mean and needn't be a level. Weight in a distant band can pull a mark far out, and the centre too.", "Densities of states are of both spins, and are converged to about 5%, except beside narrow peaks and in dips. Those at the Fermi level are averaged over about 0.1 eV, so beside a steep edge they take in its tail.", "The rest of the states lies in shells that aren't named, such as most elements' outer s, or in no orbital, as between the atoms. Most metals' empty p shells aren't projected on, so their neighbours' counts and shares take in part of that weight.", "The empty d shell of Ba is projected on for the shares, and not for the counts.", "The d shells of Ba and Y are wide enough to take in part of the neighbours' states, so their weight in the filled states and at the Fermi level can be too high.", "These states are calculated without spin–orbit coupling, which would split Ba 5p.", "The remaining notes are on the crystal's structure and ground state.", "Without a U, r²SCAN can turn an insulating oxide or halide with moments into a metal.", "r²SCAN can give a metal moments that are too large, or that the real one lacks, and can choose the wrong order."], "caution": "The crystal's structure or ground state is in some doubt; see the notes after the results.", "values": {"filled_shells": {"Ba 5p": {"electrons_per_atom": 5.9, "centre_eV": -14.1, "lower_mark_eV": -14.4, "upper_mark_eV": -13.2}, "Y 4d": {"electrons_per_atom": 1.3, "centre_eV": -5.6, "lower_mark_eV": -7.2, "upper_mark_eV": -2.7}, "Nb 4d": {"electrons_per_atom": 2.7, "centre_eV": -6.14, "lower_mark_eV": -7.5, "upper_mark_eV": -1.3}, "O 2p": {"electrons_per_atom": 5.0, "centre_eV": -5.22, "lower_mark_eV": -7.0, "upper_mark_eV": -4.0}}, "states_at_the_fermi_level_per_eV_per_atom": 0.17, "mean_states_per_eV_per_atom_in_ranges_from_the_fermi_level": {"−1.5 to 0 eV": 0.044, "−0.3 to 0 eV": 0.21, "0 to 0.3 eV": 0.24, "0 to 1.5 eV": 0.36}, "shares_at_the_fermi_level_percent": {"Nb 4d": 72, "O 2p": 11, "Y 4d": 8, "Ba 5d": 6, "the rest": 2}, "states_at_the_fermi_level_per_eV_per_atom_of_its_element": {"Ba 5d": 0.051, "Y 4d": 0.22, "Nb 4d": 0.94, "O 2p": 0.033}}, "structure": {"cell": {"a": 5.917, "c": 7.263}, "sites": [["Ba", "1a", 0, 0, 0], ["Ba", "2d", "1/3", "2/3", 0.3304], ["Y", "1b", 0, 0, 0.5], ["Nb", "2d", "1/3", "2/3", 0.8366], ["O", "3e", 0.5, 0, 0], ["O", "6i", 0.1752, 0.8248, 0.6813]], "relaxed_in": "r²SCAN", "starting_structure": "a calculated one from the Alexandria database"}, "ground_state": {"method": "r²SCAN", "program": "our DFT code", "energy_above_hull_meV_per_atom": 13, "magnetic_order": "antiferromagnetic", "kind_of_order_is_decided_in_this_method": false}, "notes_on_the_results": {"notes": ["Within 1.5 eV of the Fermi level the density of states, per eV and atom and averaged over about 0.1 eV, is highest (0.69) at +1.30 eV. Unaveraged, it is under 0.002, as in a gap or a very light band, from about −3.48 to −0.38 eV.", "The remaining notes are on the crystal's structure and ground state.", "The magnetic order is undecided, since the lowest states are too close to rank with confidence.", "The ground state's Fermi level lies about 0.4 eV above a gap of about 3.1 eV, with 2 electrons between them for every 30 atoms."]}, "run_times": {"this_property": ["Our DFT code, r²SCAN single point with density of states, 2 runs (30 atoms, 147 k-points, 845-point k-mesh for the density of states, spin-polarised): 65 to 82 s each on 16 vCPUs (AMD EPYC).", "Of these, the runs added for the analysis of the shells (methods run: r²SCAN) used 22 vCPU-minutes.", "Of these, the runs added for the analysis of the Fermi level (methods run: r²SCAN) used 17 vCPU-minutes.", "A calculation may also rest on runs that weren't added for it."]}}